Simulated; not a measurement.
{"formula": "BaCa3S4", "space_group": "P4/mmm", "property": "electric field gradients and quadrupole couplings", "method": {"name": "r²SCAN+rVV10", "program": "dft", "known_error": "In our tests on 74 crystals, 83 quadrupole couplings of various elements lay typically 10% from the measured ones, and within 25% four times in five, though small ones can be far off."}, "notes": ["The gradients are for atoms at rest. Vzz is the tensor's principal value of largest size. A coupling is the size of eQVzz/h, for the isotope's tabulated quadrupole moment Q (Stone, IAEA, INDC(NDS)-0833, 2021). A site's number counts its element's sites in the structure's order.", "The remaining notes are on the crystal's structure and ground state.", "The gap in r²SCAN+rVV10 is typically 20 to 30% too narrow, by our tests."], "values": {"sites": {"Ba": {"Vzz_1e21_V_per_m2": 7.5, "asymmetry": 0.0, "isotope": "137Ba", "quadrupole_coupling_size_MHz": 42.8, "highest_NQR_line_MHz": 21.4}, "Ca1": {"Vzz_1e21_V_per_m2": -2.64, "asymmetry": 0.0, "isotope": "43Ca", "quadrupole_coupling_size_MHz": 2.61, "highest_NQR_line_MHz": 0.559}, "Ca2": {"Vzz_1e21_V_per_m2": -0.48, "asymmetry": 0.0, "isotope": "43Ca", "quadrupole_coupling_size_MHz": 0.475, "highest_NQR_line_MHz": 0.102}, "S1": {"Vzz_1e21_V_per_m2": 6.24, "asymmetry": 0.0, "Vzz_axis": "along c (towards a neighbouring Ca)", "isotope": "33S", "quadrupole_coupling_size_MHz": 10.5, "highest_NQR_line_MHz": 5.23}, "S2": {"Vzz_1e21_V_per_m2": -0.98, "asymmetry": 0.0, "Vzz_axis": "along c (towards a neighbouring Ca)", "isotope": "33S", "quadrupole_coupling_size_MHz": 1.65, "highest_NQR_line_MHz": 0.824}, "S3": {"Vzz_1e21_V_per_m2": -2.96, "asymmetry": 0.0, "Vzz_axis": "along c (along its bonds to Ba and Ca)", "isotope": "33S", "quadrupole_coupling_size_MHz": 4.98, "highest_NQR_line_MHz": 2.49}}}, "structure": {"cell": {"a": 4.19, "c": 11.715}, "sites": [["Ba", "1a", 0, 0, 0], ["Ca", "1b", 0, 0, 0.5], ["Ca", "2h", 0.5, 0.5, 0.2598], ["S", "1c", 0.5, 0.5, 0], ["S", "1d", 0.5, 0.5, 0.5], ["S", "2g", 0, 0, 0.2634]], "relaxed_in": "r²SCAN+rVV10", "starting_structure": "a calculated one from the Open Quantum Materials Database"}, "ground_state": {"method": "r²SCAN+rVV10", "program": "dft", "energy_above_hull_meV_per_atom": 92, "magnetic_order": "none"}, "notes_on_the_results": {"notes": ["By Löwdin's projections, S1's p orbital along the axis of Vzz holds 1.59 electrons, and the two across it 1.62 each on average; S2's p orbital along the axis of Vzz holds 1.66 electrons, and the two across it 1.66 each on average; S3's p orbital along the axis of Vzz holds 1.66 electrons, and the two across it 1.65 each on average. These counts move charge from anions to cations, so they compare only between sites with like neighbours, and to about 0.03 electron. In our tests an imbalance of under 0.2 electron followed the gradient poorly."]}, "run_times": {"this_property": ["r²SCAN+rVV10 single point with electric field gradients (8 atoms, 196 k-points): 11 s on 4 vCPUs (AMD EPYC).", "r²SCAN+rVV10 single point (8 atoms, 196 k-points): 9 s on 4 vCPUs (AMD EPYC).", "Together these used 80 vCPU-seconds."]}}